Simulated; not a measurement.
{"formula": "Ca8Al3", "space_group": "P-1", "property": "magnetic ground state among collinear orders", "method": {"name": "r²SCAN", "program": "dft", "known_error": "On metals with no moment on V to Ni or in an f shell in our tests, it told rightly whether a magnet has a net moment or is an antiferromagnet in 4 of 7, gave moments to 7 of 18 that have no magnetic order, and made weak magnets' moments several times too large. Its competing phases and elements may have used one too. Put on one zero, their energies agreed within 0.13 meV per atom in nine of ten, but about one magnetic run in fifty ended in another state."}, "notes": ["The moments are spins alone, and a site's is that within a sphere whose radius is about 0.4 of its atom's shortest bond.", "A label such as Al2 counts that element's sites, in the structure's order.", "No start had opposed spins.", "The polarisation is averaged over about 0.1 eV."], "caution": "Some of these results are doubtful; see the notes after them.", "structure": {"cell": {"a": 9.463, "b": 9.54, "c": 9.608, "alpha": 99.04, "beta": 100.94, "gamma": 119.75}, "sites": [["Ca", "2i", 0.033, 0.702, 0.1494], ["Ca", "2i", 0.0439, 0.7102, 0.7969], ["Ca", "2i", 0.1677, 0.122, 0.3901], ["Ca", "2i", 0.2018, 0.4974, 0.6107], ["Ca", "2i", 0.2742, 0.152, 0.8004], ["Ca", "2i", 0.3793, 0.4006, 0.149], ["Ca", "2i", 0.4206, 0.7687, 0.3937], ["Ca", "2i", 0.4622, 0.0612, 0.1707], ["Al", "1a", 0, 0, 0], ["Al", "1h", 0.5, 0.5, 0.5], ["Al", "2i", 0.1762, 0.8403, 0.5262], ["Al", "2i", 0.3267, 0.6623, 0.9998]], "relaxed_in": "r²SCAN", "starting_structure": "a calculated one from the Materials Project"}, "values": {"magnetic_order": "ferromagnetic", "kind_of_order_is_decided_in_this_method": false, "net_moment_μB_per_formula_unit": 0.51, "magnetisation_T": 0.017, "site_moments_μB": {"Al2": -0.11, "Al3": -0.04}, "spin_polarisation_at_fermi_level_percent": 35, "list_of_orders": [{"order": "parallel spins", "energy_meV_per_magnetic_atom": 0}, {"order": "no moments", "energy_meV_per_magnetic_atom": 22}]}, "ground_state": {"method": "r²SCAN", "program": "dft", "energy_above_hull_meV_per_atom": 0}, "notes_on_the_results": {"notes": ["By their coarse meshes of k-points, the list's energies can be several meV off.", "DFT often gives a metal weak moments that the real one lacks, so this one's may not be real.", "This is the lowest state found from two collinear starts. The list's distances and energies, per magnetic atom, are from rougher runs with fewer k-points, on the structure relaxed from parallel spins. With the full k-points, and relaxed only where that promised a gain, the best other state lies 11.8 meV per magnetic atom higher. Most of the moment lies outside the spheres of the atoms that count as magnetic, so these energies aren't couplings between those atoms' spins. The atoms that count as magnetic here are 1/6 of the Al."]}}